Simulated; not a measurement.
{"formula": "Bi2Mo2O9", "space_group": "P2_1/c", "property": "relaxed structure and ground state", "method": {"name": "revPBE", "program": "dft", "in_general": "The crystal is relaxed with density functional theory in a plane-wave PAW code, using revPBE, a GGA functional, with spin. DFT starts from a learned potential's guess (PET-MAD or PET-OMat) where that lies near the starting structure, and from the starting structure too where the guess goes far. A few collinear magnetic orders are tried wherever a moment survives, and the relaxation keeps the starting symmetry unless such an order lowers it. All this is at 0 K, for perfectly ordered crystals, without zero-point energy, spin–orbit coupling, a Hubbard U or long-range dispersion forces.", "caveats": ["Spin–orbit coupling, which is left out, may narrow this gap. In our tests on 266 insulators with bismuth, pooled over methods from PBE and r²SCAN to hybrids and G₀W₀, it took 0.45 eV off the gap in the median, and up to 1.7."]}, "structure": {"cell": {"a": 12.307, "b": 11.142, "c": 17.489, "beta": 134.79}, "sites": [["Bi", "4e", -0.0006, 0.1284, 0.2395], ["Bi", "4e", 0.3443, 0.605, 0.2543], ["Bi", "4e", 0.337, 0.6348, 0.61], ["Bi", "4e", 0.3708, 0.1198, 0.5998], ["Mo", "4e", 0.0052, 0.6266, 0.9221], ["Mo", "4e", 0.0145, 0.6274, 0.5957], ["Mo", "4e", 0.3255, 0.6222, 0.9201], ["Mo", "4e", 0.3376, 0.1299, 0.9239], ["O", "4e", 0.0695, 0.2456, 0.6718], ["O", "4e", 0.071, 0.5091, 0.8956], ["O", "4e", 0.0755, 0.0037, 0.8989], ["O", "4e", 0.0967, 0.7416, 0.6959], ["O", "4e", 0.1296, 0.1964, 0.0277], ["O", "4e", 0.1489, 0.0646, 0.6002], ["O", "4e", 0.1658, 0.5702, 0.6091], ["O", "4e", 0.1715, 0.6813, 0.0583], ["O", "4e", 0.2095, 0.5119, 0.819], ["O", "4e", 0.2142, 0.2506, 0.8925], ["O", "4e", 0.2196, 0.7466, 0.9055], ["O", "4e", 0.2322, 0.0067, 0.8327], ["O", "4e", 0.419, 0.5528, 0.0456], ["O", "4e", 0.4418, 0.0791, 0.0602], ["O", "4e", 0.4564, 0.6752, 0.9126], ["O", "4e", 0.4566, 0.1772, 0.9086], ["O", "4e", 0.4585, 0.7399, 0.7571], ["O", "4e", 0.4776, 0.0148, 0.7469]], "relaxed_in": "revPBE", "starting_structure": "a measured one from the Crystallography Open Database", "before_relaxation": {"space_group": "P2_1/c", "cell": {"a": 11.899, "b": 10.813, "c": 16.86, "beta": 134.76}, "sites": [["Bi", "4e", 0.0027, 0.1232, 0.2441], ["Bi", "4e", 0.3408, 0.6228, 0.253], ["Bi", "4e", 0.345, 0.6229, 0.6033], ["Bi", "4e", 0.3566, 0.1209, 0.6002], ["Mo", "4e", 0.0053, 0.625, 0.9216], ["Mo", "4e", 0.0079, 0.6272, 0.5893], ["Mo", "4e", 0.3301, 0.623, 0.9173], ["Mo", "4e", 0.3365, 0.1321, 0.9209], ["O", "4e", 0.075, 0.241, 0.674], ["O", "4e", 0.079, 0.505, 0.899], ["O", "4e", 0.091, 0.006, 0.907], ["O", "4e", 0.098, 0.74, 0.694], ["O", "4e", 0.137, 0.2, 0.038], ["O", "4e", 0.143, 0.056, 0.595], ["O", "4e", 0.158, 0.563, 0.605], ["O", "4e", 0.168, 0.687, 0.056], ["O", "4e", 0.211, 0.512, 0.808], ["O", "4e", 0.214, 0.249, 0.899], ["O", "4e", 0.22, 0.743, 0.909], ["O", "4e", 0.227, 0.011, 0.823], ["O", "4e", 0.432, 0.546, 0.044], ["O", "4e", 0.436, 0.066, 0.053], ["O", "4e", 0.449, 0.692, 0.903], ["O", "4e", 0.453, 0.187, 0.903], ["O", "4e", 0.467, 0.739, 0.752], ["O", "4e", 0.472, 0.007, 0.745]]}}, "values": {"volume_Å3_per_atom": 16.36, "density_g_per_cm3": 5.88, "formation_energy_eV_per_atom": -1.624, "band_gap_eV": 2.99, "least_direct_gap_eV": 3.02, "magnetic_order": "none"}, "measured": ["The calculation began from the structure of COD 1529758 (Chen and Sleight, Journal of Solid State Chemistry, 1986)."], "notes_on_the_results": {"notes": ["Relaxed Bi₂Mo₂O₉: space group P2_1/c, 104 atoms in the primitive cell, 16.36 Å³ per atom, 5.88 g/cm³", "Neighbours: Bi1 has 8 O at 2.36 to 2.68 Å [BiO₈ square antiprism]. Bi2 has 7 O at 2.19 to 2.98 Å [1 more O at 3.19 Å]. Bi3 has 5 O (3 at 2.19 to 2.28 and 2 at 2.56 to 2.82 Å) [3 more O at 3.06 to 3.11 Å]. Bi4 has 8 O (4 at 2.22 to 2.40 and 4 at 2.80 to 3.14 Å) [1 more O at 3.65 Å]. Mo1, Mo2, Mo3 and Mo4 have 4 O at 1.73 to 1.83 Å [MoO₄ tetrahedron, angles 105 to 117°]. O1, O3, O7, O9, O11, O13, O14 and O15 have 1 Mo at 1.77 to 1.83 Å and 1 Bi at 2.22 to 2.45 Å (Mo–O–Bi 135 to 147°). O2 and O16 have 1 Mo at 1.75 to 1.76 Å and 1 Bi at 2.68 to 2.82 Å (Mo–O–Bi 144 to 153°). O4 and O10 have 1 Mo at 1.79 to 1.80 Å and 2 Bi (1 at 2.45 to 2.58 and 1 at 2.98 to 3.02 Å). O5 has 1 Mo at 1.73 Å. O6, O8 and O12 have 1 Mo at 1.78 to 1.83 Å and 2 Bi at 2.56 to 2.83 Å. O17 and O18 have 3 Bi at 2.19 to 2.28 Å. The shortest Bi–Bi distance is 3.61 Å, Bi–Mo 3.80 Å and Mo–Mo 3.97 Å.", "Formation energy: −1.624 eV per atom, from rhombohedral Bi (space group R-3m), bcc Mo (space group Im-3m) and O₂ molecules.", "Magnetism: no moments survive from a start with parallel spins.", "Band gap (revPBE): 2.99 eV, indirect, from a point near k = (0, 0, 0.4) to Γ. At their nearest, the two edges' k-points lie 0.20 Å⁻¹ apart. The least direct gap is 3.02 eV, at Γ. Spin–orbit coupling, which is left out, may narrow this gap. In our tests on 266 insulators with bismuth, pooled over methods from PBE and r²SCAN to hybrids and G₀W₀, it took 0.45 eV off the gap in the median, and up to 1.7. Here k is in the reciprocal axes of the conventional cell."]}, "run_times": {"this_calculation": ["The learned potential PET-MAD, first guess at the structure, which DFT may not use (104 atoms): 50 s on 4 vCPUs (AMD EPYC).", "revPBE single point, 2 runs (104 atoms): 54 s (36 k-points) and 71 s (8 k-points, spin-polarised) on 16 vCPUs.", "revPBE relaxation (104 atoms, 8 k-points, 12 steps): 1.8 min on 16 vCPUs (Intel Xeon).", "revPBE single point with band energies, 4 runs (104 atoms, 8 k-points): from 48 s (bands at 10 k-points) to 1.8 min (bands at 43 k-points) on 16 vCPUs (AMD EPYC), summing to 5.6 min.", "Together these used 2.6 vCPU-hours."]}}